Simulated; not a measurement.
{"formula": "CsNi2F6", "space_group": "Fd-3m", "property": "surface energy and work function", "of": {"face": "(1 1 1)", "terminations": ["3 F, with 3 Ni at 0.40 Å beneath it as cut", "3 F, with Cs at 0.33 Å beneath it as cut"]}, "method": {"name": "r²SCAN on a slab", "program": "dft", "known_error": "In our r²SCAN tests on four faces of Fe and Ni, work functions were 0.25 to 1.0 eV too low, and Fe's mean surface energy matched measurement; other magnets' are untested."}, "notes": ["The slab was started in the crystal's magnetic order, and no other was tried at the face.", "The surface stress is rough: in our test on one face of a metal, it went from 0.8 to 1.9 N/m with the mesh and the thickness.", "The moments are sizes, for each element's outermost atoms, however deep those lie. Each is within a sphere whose radius is about 0.4 of its atom's shortest bond, so a change in that bond at the face changes the value by that alone.", "The cut breaks 20.3 Cs–F (3.10 to 3.62 Å) and 6.8 Ni–F (1.92 Å) bonds per nm², for the two new faces together.", "The slab's two sides differ, so its energy and stress are their means, and any pair of numbers is in the order of the terminations.", "The slab's atoms weren't shaken in DFT, so any distortion that orders the orbitals at the face may have been missed. In our tests with a U on six faces whose ions have a choice of orbitals, shaking lowered two surface energies, by 12 and 23%.", "The slab is bare and stoichiometric. A learned potential (PET-OMat) chose its cut and starting positions, from which r²SCAN relaxed it, with its middle held. A reconstruction may have been missed, and no other thickness was tried.", "The remaining notes are on the crystal's structure and ground state.", "Without a U, r²SCAN can turn an insulating oxide or halide with moments into a metal.", "r²SCAN can give a metal moments that are too large, or that the real one lacks, and can choose the wrong order."], "caution": "Some of these results are doubtful; see the notes after them.", "structure": {"origin_choice": 2, "cell": {"a": 10.114}, "sites": [["Cs", "8a", 0.125, 0.125, 0.125], ["Ni", "16d", 0.5, 0.5, 0.5], ["F", "48f", 0.4319, 0.125, 0.125]], "relaxed_in": "r²SCAN", "starting_structure": "a calculated one from the Materials Project", "slab": {"atoms": 36, "thickness_A": 11.7, "surface_cell": {"a": 7.15, "b": 7.15, "gamma": 120.0}}}, "values": {"mean_surface_energy_J_per_m2": 0.54, "work_function_eV": [6.42, 6.27], "mean_tensile_surface_stress_averaged_over_directions_N_per_m": 0.5, "outer_atoms_move_out_from_slab_middle_A": [{"F": 0.1}, {"F": -0.07}], "moment_within_spheres_of_topmost_atoms_μB": [{"Ni": 1.47}, {"Ni": 0.46}], "their_moment_within_spheres_in_the_crystal_μB": [{"Ni": 1.35}, {"Ni": 1.34}]}, "ground_state": {"method": "r²SCAN", "program": "dft", "energy_above_hull_meV_per_atom": 0, "magnetic_order": "ferromagnetic"}, "notes_on_the_results": {"notes": ["In r²SCAN+U (U = 2.4 eV on Ni) the crystal is a metal. Here it's relaxed and cut without the U, which our slabs keep only for closed shells, or for magnets with a clear gap. The slab's d or f electrons may still have settled in other orbitals than the crystal's, which isn't checked directly.", "The remaining notes are on the crystal's structure and ground state.", "The crystal's relaxation began in space group Imma with 18 atoms in the primitive cell, and ended within 0.03 Å of the higher symmetry of space group Fd-3m."]}, "run_times": {"this_property": ["The learned potential PET-OMat, first guess at the structure, which DFT may not use (18 atoms): 11 s on 4 vCPUs (AMD EPYC).", "The learned potential PET-OMat, screening and relaxations of candidate slabs, 3 runs (at most 96 atoms): from 84 s (1 face) to 3.6 min (7 faces) on 16 vCPUs (AMD EPYC), summing to 6.6 min.", "r²SCAN relaxation in a fixed cell, 5 runs (spin-polarised, cell with vacuum): from 1.9 min (36 atoms, 36 k-points, 6 steps) to 4.2 min (54 atoms, 24 k-points, 7 steps) on 16 vCPUs (AMD EPYC), summing to 16 min.", "r²SCAN single point, 8 runs (spin-polarised): from 98 s (18 atoms, 768 k-points) to 5.0 min (54 atoms, 48 k-points, cell with vacuum) on 16 vCPUs (AMD EPYC), summing to 23 min.", "Together these used 12 vCPU-hours.", "These runs were for 5 cuts of its faces together."]}}